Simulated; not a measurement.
{"formula": "Y2BiO5", "space_group": "P2_1/c", "property": "a calculation that gave no result", "of": {"calculation": "the study of a defect", "settings": {"put": "vacancy", "on": "O", "light": true}}, "method": {"name": "the study of a defect, for the crystal as relaxed in r²SCAN", "program": "dft"}, "caution": "The crystal's structure or ground state is in some doubt; see the notes after the results.", "structure": {"cell": {"a": 9.365, "b": 7.313, "c": 6.683, "beta": 106.54}, "sites": [["Y", "4e", 0.0065, 0.1253, 0.2402], ["Y", "4e", 0.3408, 0.1295, 0.0418], ["Bi", "4e", 0.3313, 0.6189, 0.0568], ["O", "4e", 0.099, 0.127, 0.9463], ["O", "4e", 0.0993, 0.6202, 0.9709], ["O", "4e", 0.283, 0.6403, 0.3597], ["O", "4e", 0.2834, 0.1109, 0.3468], ["O", "4e", 0.4794, 0.1203, 0.7681]], "relaxed_in": "r²SCAN", "starting_structure": "a calculated one from the Alexandria database"}, "ground_state": {"method": "r²SCAN", "program": "dft", "energy_above_hull_meV_per_atom": 101, "magnetic_order": "none"}, "notes_on_the_results": {"notes": ["The crystal has no gap in HSE06, so its defects have no levels.", "The remaining notes are on the crystal's structure and ground state.", "The ground state's bands, in r²SCAN, touch or overlap only slightly, and that functional can close a real gap."]}, "run_times": {"this_calculation": ["r²SCAN single point (32 atoms, 24 k-points): 22 s on 4 vCPUs (AMD EPYC).", "HSE06 single point with band energies (32 atoms, 36 k-points, bands at 4 k-points): 4.0 min on 32 vCPUs (AMD EPYC).", "Together these used 2.2 vCPU-hours."]}}